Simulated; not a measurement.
{"title": "SiH₃Cl(g) → SiH₂Cl* + H*, at the two atoms of the upper terrace's last dimer (bare Si and bare Si) on otherwise H-covered Si(001)-2×1 with rebonded SB steps", "sort": "dissociative adsorption", "process": "epitaxy on Si from the vapour, or its doping, pretreatment or contamination", "equation": "SiH₃Cl(g) → SiH₂Cl* + H*", "surface": "H-covered Si(001)-2×1 with rebonded SB steps: a strip of the top layer, three dimers long, that repeats every eight surface spacings. The steps cross its dimer rows, and the lower terrace's first atoms are bonded to their edges. Each dangling bond bears H, except at the reacting site. The site is the two atoms of the upper terrace's last dimer (Si and Si), which are bare. What it costs to uncover a site isn't counted. In the equation, * marks a group on the surface.", "molecules": ["chlorosilane"], "series": [{"series": "dissociative adsorption, as the reaction changes (crystal: Si; face: (001)-2×1 with rebonded SB steps; cover of the other sites: H; at the two atoms of the upper terrace's last dimer (bare Si and bare Si))", "what_changes": "the reaction", "here": "SiH₃Cl(g) → SiH₂Cl* + H*"}, {"series": "dissociative adsorption, as the site changes (reaction: SiH₃Cl(g) → SiH₂Cl* + H*; crystal: Si; face: (001)-2×1 with rebonded SB steps; cover of the other sites: H)", "what_changes": "the site", "here": "at the two atoms of the upper terrace's last dimer (bare Si and bare Si)"}, {"series": "dissociative adsorption, as the cover of the other sites changes (reaction: SiH₃Cl(g) → SiH₂Cl* + H*; crystal: Si; face: (001)-2×1 with rebonded SB steps; at the two atoms of the upper terrace's last dimer (bare Si and bare Si))", "what_changes": "the cover of the other sites", "here": "H"}], "method": {"slab": "The slab has 7 atomic layers, and was built at the bulk's r²SCAN+rVV10 lattice constants. Its lowest two layers are held, as is the underside's ending of H. The top's reconstruction and cover were chosen, and weren't tested against others. For this record DFT relaxed all but the 128 held atoms of the slab's 294 (Si₂₀₄H₉₀), in a periodic cell of 15.37 by 30.75 Å at 90° (4.73 nm²) that is 27.5 Å high.", "dft": "Plane-wave PAW DFT in our DFT code, with a cutoff of 510 eV (around which the plane waves fade out), the single k-point (0.25, 0.25), Gaussian smearing of 0.02 eV and a dipole correction. Each gas is one molecule in a box, at the same cutoff. Structures were converged on r²SCAN+rVV10's own forces, to 0.03 eV/Å unless a doubt says otherwise, by our optimiser, in which a learned potential only chooses the next point. Each energy is then a single point with a search for lower electronic states, magnetic ones included. The values in HSE06-D3(BJ), rev-vdW-DF2 and RPBE are such single points on r²SCAN+rVV10's structures, and not those methods' own minima or saddles. RPBE has no dispersion term, so can put a state that dispersion binds, as it does a large adsorbed molecule, far too high.", "search": "Paths were searched with the potential PET-MAD (PET-MAD-S 1.6, learned from r²SCAN without spin), with D3(BJ) added. From 2 choices of reacting atoms it relaxed 104 poses with the bonds half made, tried to climb from 13 of them to saddles, and drove the bonds from 10 other starts, and found 10 paths, repeats included. 5 of the lowest paths were then tried in DFT. The record gives one that runs downhill from the gas if there is one, and otherwise the lowest, preferring those without side reactions. Each saddle has a negative curvature in DFT, and was followed down on both sides. A lower path, or another reaction altogether, may exist. Any barrier between the gas and the path's start wasn't searched for in DFT.", "clusters": "A value “on a cluster” is the slab's in HSE06-D3(BJ), plus the named method's less HSE06-D3(BJ)'s on H15ClSi10, which is cut from each structure around the reacting atoms, with H on its 12 cut bonds. A gas is its own cluster. Those runs are our DFT code's, all-electron and scalar-relativistic, with the functionals in x2c-TZVPPall with added diffuse functions, and with no counterpoise correction. CCSD(T) is on restricted Hartree–Fock orbitals, with a frozen core and frozen natural orbitals, in x2c-TZVPPall, and MP2 adds the step to x2c-QZVPPall with diffuse functions, without extrapolating. Whatever the cluster leaves out, such as most of a molecule's binding by dispersion, stays the hybrid's. As a test of the cut, the change from r²SCAN+rVV10 to HSE06-D3(BJ) in the reaction energy differs by 0.01 eV between cluster and slab, or 0% of that value.", "zero_point_terms": "They are harmonic, from the vibrations of 11 atoms at and around the reacting bonds, with all the others held. Each is for r²SCAN+rVV10's own states, and needn't suit a method whose value is between others."}, "known_errors": ["This sort of step missed our check against measurements. Against 3 measured activation energies of hydrides' and HCl's sticking on Si(001) and Ge(001), with zero-point terms added and the lowest of our mechanisms for each, r²SCAN+rVV10 was off by 0.33 eV on average (98% of their mean size), and too low in each. On the same structures the error was 0.26 eV (77%) in HSE06-D3(BJ), 0.21 eV (62%) in rev-vdW-DF2, 0.19 eV (57%) in RPBE. An apparent activation energy of sticking is only a rough measure of the saddle's energy from the gas.", "In 94 random steps of this kind, a second search with two to four times the tries found a path more than 0.1 eV lower, or one with no barrier, in 6, where barriers averaged 1.0 eV. Six slower ones hadn't ended, and neither search can find a mechanism that wasn't among its routes.", "On our structures, mostly of non-metals, VASP's single points repeated 133 of r²SCAN+rVV10's barriers to 0.008 eV on average (1% of their mean size), and 159 reaction energies to 0.012 eV (1%). A finer k-mesh moved such values by under 0.01 eV on average (under 1%), and by 0.17 eV at most.", "Energies are electronic ones, extrapolated to no smearing, with no zero-point, thermal or entropy terms and no spin–orbit coupling. They hold for this slab and coverage, and the slab's size wasn't varied for this case."], "reacting_bonds": {"site_and_mechanism": "SiH₂Cl goes to a surface Si atom and H to the other", "bonds_to_form": ["Si295–Si3", "H297–Si4"], "bonds_to_break": ["Si295–H297"]}, "outcome": "One saddle was found on the path.", "values": [{"quantity": "barrier", "definition": "The energy of the saddle less that of the path's start.", "eV": {"r²SCAN+rVV10": 0.02, "CCSD(T) on a cluster": 0.07, "HSE06-D3(BJ)": 0.0, "rev-vdW-DF2": 0.05, "RPBE": 0.03, "ωB97M-V on a cluster": 0.05}, "agreement": "The slab's 3 methods with dispersion span 0.05 eV.", "zero_point_term_to_add_eV": {"r²SCAN+rVV10": 0.0}}, {"quantity": "saddle's energy from the gas", "definition": "The energy of the saddle less that of the reactants apart. It's negative where the saddle lies below the gas's level.", "eV": {"r²SCAN+rVV10": -0.28, "CCSD(T) on a cluster": -0.07, "HSE06-D3(BJ)": -0.41, "rev-vdW-DF2": -0.24, "RPBE": 0.08, "ωB97M-V on a cluster": -0.29}, "agreement": "The slab's 3 methods with dispersion agree on the sign, and span 0.17 eV, or 61% of r²SCAN+rVV10's value. RPBE, without dispersion, has the opposite sign to r²SCAN+rVV10.", "zero_point_term_to_add_eV": {"r²SCAN+rVV10": 0.01}}, {"quantity": "reverse barrier", "definition": "The energy of the saddle less that of the path's end.", "eV": {"r²SCAN+rVV10": 2.04, "CCSD(T) on a cluster": 2.17, "HSE06-D3(BJ)": 2.01, "rev-vdW-DF2": 1.9, "RPBE": 1.84, "ωB97M-V on a cluster": 2.12}, "agreement": "The slab's 3 methods with dispersion span 0.14 eV, or 7% of r²SCAN+rVV10's value.", "zero_point_term_to_add_eV": {"r²SCAN+rVV10": -0.02}}, {"quantity": "largest rise", "definition": "Each method's own largest rise from one state to a later one, between the reactants and the products, among the states that it calculated. In r²SCAN+rVV10 it's from the path's start to the saddle.", "eV": {"r²SCAN+rVV10": 0.02, "CCSD(T) on a cluster": 0.07, "HSE06-D3(BJ)": 0.0, "rev-vdW-DF2": 0.05, "RPBE": 0.08, "ωB97M-V on a cluster": 0.05}, "agreement": "The slab's 3 methods with dispersion span 0.05 eV.", "zero_point_term_to_add_eV": {"r²SCAN+rVV10": 0.0}}, {"quantity": "adsorption energy", "definition": "The energy of the path's start less that of the reactants apart. It's negative where the gas binds, before it reacts. Only places near the reacting sites were searched.", "eV": {"r²SCAN+rVV10": -0.29, "CCSD(T) on a cluster": -0.14, "HSE06-D3(BJ)": -0.41, "rev-vdW-DF2": -0.29, "RPBE": 0.04, "ωB97M-V on a cluster": -0.34}, "agreement": "The slab's 3 methods with dispersion agree on the sign, and span 0.12 eV, or 41% of r²SCAN+rVV10's value. RPBE, without dispersion, has the opposite sign to r²SCAN+rVV10.", "zero_point_term_to_add_eV": {"r²SCAN+rVV10": 0.01}}, {"quantity": "reaction energy", "definition": "The energy of the path's end less that of the reactants apart. It's negative where the step releases energy. The product is the minimum in which this path ends, and may not be the lowest.", "eV": {"r²SCAN+rVV10": -2.32, "CCSD(T) on a cluster": -2.25, "HSE06-D3(BJ)": -2.42, "rev-vdW-DF2": -2.14, "RPBE": -1.76, "ωB97M-V on a cluster": -2.41}, "agreement": "The slab's 3 methods with dispersion agree on the sign, and span 0.28 eV, or 12% of r²SCAN+rVV10's value. RPBE, without dispersion, has the same sign as r²SCAN+rVV10.", "zero_point_term_to_add_eV": {"r²SCAN+rVV10": 0.03}}], "rate_constants": {"about": "log₁₀ of rates in s⁻¹ over one saddle at one site, by harmonic transition-state theory. Each takes its method's energies, and r²SCAN+rVV10's quantum vibrations of the atoms that the zero-point terms cover, with those under 50 cm⁻¹ raised to that. The spread is that of the methods with dispersion. It isn't the whole error, since tunnelling, other paths, anharmonic motion and the other atoms' entropy are left out. None is given where a barrier is too low for the theory, or from a molecule that the method binds by under 3kT. They haven't been checked against measurements, and aren't rates of growth or etching.", "tables": [{"of": "From the gas over the saddle. It's for a free site and an ideal gas at 1 Torr, and holds while adsorbed molecules mostly desorb again. None is given where they would mostly fill the site.", "rates": [{"celsius": 400, "log10_per_second": {"r²SCAN+rVV10": 3.1, "CCSD(T) on a cluster": 1.5, "HSE06-D3(BJ)": 4.1, "rev-vdW-DF2": 2.7, "RPBE": 0.4, "ωB97M-V on a cluster": 3.2}, "spread_in_decades": 2.6}, {"celsius": 600, "log10_per_second": {"r²SCAN+rVV10": 2.8, "CCSD(T) on a cluster": 1.6, "HSE06-D3(BJ)": 3.5, "rev-vdW-DF2": 2.5, "RPBE": 0.7, "ωB97M-V on a cluster": 2.8}, "spread_in_decades": 1.9}, {"celsius": 800, "log10_per_second": {"r²SCAN+rVV10": 2.6, "CCSD(T) on a cluster": 1.7, "HSE06-D3(BJ)": 3.3, "rev-vdW-DF2": 2.4, "RPBE": 1.0, "ωB97M-V on a cluster": 2.7}, "spread_in_decades": 1.6}, {"celsius": 1000, "log10_per_second": {"r²SCAN+rVV10": 2.6, "CCSD(T) on a cluster": 1.8, "HSE06-D3(BJ)": 3.1, "rev-vdW-DF2": 2.4, "RPBE": 1.2, "ωB97M-V on a cluster": 2.6}, "spread_in_decades": 1.3}]}, {"of": "From the path's start over the saddle. The molecule can desorb instead, so this doesn't rank gases by how readily they react.", "rates": [{"celsius": 400, "log10_per_second": {"r²SCAN+rVV10": null, "CCSD(T) on a cluster": null, "HSE06-D3(BJ)": null, "rev-vdW-DF2": 11.7, "RPBE": null, "ωB97M-V on a cluster": 11.8}}, {"celsius": 600, "log10_per_second": {"r²SCAN+rVV10": null, "CCSD(T) on a cluster": null, "HSE06-D3(BJ)": null, "rev-vdW-DF2": 11.8, "RPBE": null, "ωB97M-V on a cluster": 11.8}}, {"celsius": 800, "log10_per_second": {"r²SCAN+rVV10": null, "CCSD(T) on a cluster": null, "HSE06-D3(BJ)": null, "rev-vdW-DF2": null, "RPBE": null, "ωB97M-V on a cluster": 11.9}}]}, {"of": "Backwards from the path's end over the saddle.", "rates": [{"celsius": 400, "log10_per_second": {"r²SCAN+rVV10": -2.5, "CCSD(T) on a cluster": -3.5, "HSE06-D3(BJ)": -2.3, "rev-vdW-DF2": -1.5, "RPBE": -1.0, "ωB97M-V on a cluster": -3.2}, "spread_in_decades": 2.0}, {"celsius": 600, "log10_per_second": {"r²SCAN+rVV10": 1.0, "CCSD(T) on a cluster": 0.2, "HSE06-D3(BJ)": 1.1, "rev-vdW-DF2": 1.8, "RPBE": 2.1, "ωB97M-V on a cluster": 0.5}, "spread_in_decades": 1.6}, {"celsius": 800, "log10_per_second": {"r²SCAN+rVV10": 3.1, "CCSD(T) on a cluster": 2.5, "HSE06-D3(BJ)": 3.3, "rev-vdW-DF2": 3.8, "RPBE": 4.1, "ωB97M-V on a cluster": 2.8}, "spread_in_decades": 1.3}, {"celsius": 1000, "log10_per_second": {"r²SCAN+rVV10": 4.6, "CCSD(T) on a cluster": 4.1, "HSE06-D3(BJ)": 4.8, "rev-vdW-DF2": 5.2, "RPBE": 5.4, "ωB97M-V on a cluster": 4.3}, "spread_in_decades": 1.1}]}]}, "notes": ["In the potential, 1 of the 10 paths that were found reached the product with no saddle.", "The first path began above the adsorbed complex, and had its top at -0.04 eV from the reactants apart in r²SCAN+rVV10. So the potential also drove the step's bonds from that complex, and DFT tried the lowest of those paths. This record gives the second path. The first's last energy is -2.28 eV.", "HSE06-D3(BJ)'s values, and those on a cluster that build on them, are less sure, since the program warned of the path's start (dispersion reference change)."], "states": {"about": "All of these are r²SCAN+rVV10's, unless a key names another method. An atom's number is its place in the cell, and a bonded neighbour is any atom within about 1.3 times the sum of the covalent radii, which at a saddle can be a mere contact. Energies count from the surface before the step, with any arriving gas far away. An imaginary wavenumber is from DFT's curvature along a direction that the optimiser's model gave, so its size is a lower limit. Stiff vibrations are the harmonic ones above 1300 cm⁻¹, of the atoms around the reacting bonds alone. Bader's charges are left out where their basins were doubtful, and on a slab with covalent bonds between like atoms, where their signs can mislead. Löwdin's are on another scale, and are too positive by the electrons that their orbitals miss, as their mean shows. Atoms' moments are Hirshfeld's. A slab's gap and edges are those of the whole thin slab at its k-points, surface states and underside included, so they aren't the material's own. Those points omit Γ, so they can overstate even the slab's gap, and serve only to compare states. Where a molecule has no bound empty level, its LUMO is a state of its box. The dipole is the whole cell's, and is positive where its positive end is on top.", "in_order": [{"state": "the surface before the step", "is": "a minimum", "bonded_neighbours_Å": {"Si3": "Si4 2.25, Si27 2.40, Si31 2.41", "Si4": "Si3 2.25, Si32 2.42, Si28 2.43"}, "loewdin_charges_e": {"Si3": 0.1, "Si4": -0.06, "mean of all atoms": 0.04}, "moments_muB": {"cell": 0.0, "Si4": -0.17, "Si3": 0.15}, "gap_eV": {"r²SCAN+rVV10": 0.88, "HSE06-D3(BJ)": 1.2}, "band_edges_from_the_vacuum_eV": {"r²SCAN+rVV10": {"highest_filled": -4.82, "lowest_empty": -3.94}, "HSE06-D3(BJ)": {"highest_filled": -4.94, "lowest_empty": -3.75}}, "dipole_e_Å": 0.43}, {"state": "the arriving gas", "is": "a molecule of SiH₃Cl", "lengths_Å": {"Si295–H297": 1.48}, "stiff_vibrations_per_cm": [2246, 2255, 2256], "bonded_neighbours_Å": {"Si295": "H298 1.48, H297 1.48, H299 1.48, Cl296 2.05", "H297": "Si295 1.48"}, "loewdin_charges_e": {"Si295": 0.8, "H297": -0.08, "mean of all atoms": 0.06}, "homo_lumo_gap_eV": {"r²SCAN+rVV10": 7.31, "HSE06-D3(BJ)": 7.88}}, {"state": "the path's start", "is": "a minimum", "energy_eV": -0.29, "lengths_Å": {"Si295–Si3": 3.33, "H297–Si4": 1.85, "Si295–H297": 1.54}, "stiff_vibrations_per_cm": [1821, 2271, 2303], "bonded_neighbours_Å": {"Si3": "Si4 2.34, Si31 2.46, Si27 2.47", "Si4": "H297 1.85, Si3 2.34, Si28 2.42, Si32 2.45", "Si295": "H298 1.47, H299 1.47, H297 1.54, Cl296 2.06", "H297": "Si295 1.54, Si4 1.85"}, "loewdin_charges_e": {"Si3": -0.19, "Si4": 0.22, "Si295": 0.82, "H297": -0.08, "mean of all atoms": 0.04}, "gap_eV": {"r²SCAN+rVV10": 1.01, "HSE06-D3(BJ)": 1.38}, "dipole_e_Å": 0.49}, {"state": "the saddle", "is": "a saddle", "energy_eV": -0.28, "lengths_Å": {"Si295–Si3": 2.95, "H297–Si4": 1.71, "Si295–H297": 1.59}, "angles_deg": {"H297–Si295–Si3": 81, "Si295–H297–Si4": 117}, "imaginary_wavenumber_per_cm": 56, "stiff_vibrations_per_cm": [1303, 1639, 2262, 2309], "bonded_neighbours_Å": {"Si3": "Si4 2.36, Si31 2.46, Si27 2.47", "Si4": "H297 1.71, Si3 2.36, Si28 2.42, Si32 2.45, Si295 2.80", "Si295": "H298 1.47, H299 1.47, H297 1.59, Cl296 2.09, Si4 2.80", "H297": "Si295 1.59, Si4 1.71"}, "loewdin_charges_e": {"Si3": -0.19, "Si4": 0.23, "Si295": 0.81, "H297": -0.06, "mean of all atoms": 0.04}, "gap_eV": {"r²SCAN+rVV10": 1.06, "HSE06-D3(BJ)": 1.44}, "dipole_e_Å": 0.35}, {"state": "the path's end", "is": "a minimum", "energy_eV": -2.32, "lengths_Å": {"Si295–Si3": 2.33, "H297–Si4": 1.49, "Si295–H297": 3.65}, "stiff_vibrations_per_cm": [2156, 2201, 2212], "bonded_neighbours_Å": {"Si3": "Si295 2.33, Si4 2.42, Si27 2.44, Si31 2.46", "Si4": "H297 1.49, Si3 2.42, Si28 2.44, Si32 2.45", "Si295": "H298 1.48, H299 1.48, Cl296 2.07, Si3 2.33", "H297": "Si4 1.49"}, "loewdin_charges_e": {"Si3": 0.0, "Si4": 0.17, "Si295": 0.64, "H297": -0.04, "mean of all atoms": 0.04}, "gap_eV": {"r²SCAN+rVV10": 1.42, "HSE06-D3(BJ)": 1.85}, "dipole_e_Å": 0.33}]}, "structures": {"about": "Positions in Å of the reacting groups and the atoms that hold them, with the vacuum along +z. The slab is periodic in its plane, so two bonded atoms may be printed a cell apart. The minima and saddles are r²SCAN+rVV10's.", "the path's start": "Si3 8.29 15.07 15.07; Si4 10.58 15.07 14.55; Si27 7.75 13.16 13.59; Si28 11.48 13.06 13.55; Si31 7.81 17.14 13.82; Si32 11.41 17.24 13.77; Si295 10.52 15.50 17.50; Cl296 12.02 15.82 18.88; H297 11.33 15.11 16.24; H298 9.72 14.34 17.91; H299 9.83 16.77 17.27", "the saddle": "Si3 8.30 15.07 15.05; Si4 10.60 15.08 14.57; Si27 7.76 13.16 13.59; Si28 11.48 13.06 13.55; Si31 7.81 17.15 13.82; Si32 11.41 17.25 13.77; Si295 10.17 15.24 17.34; Cl296 11.70 15.40 18.75; H297 11.23 15.12 16.16; H298 9.52 13.96 17.64; H299 9.50 16.55 17.41", "the path's end": "Si3 8.40 15.07 14.88; Si4 10.82 15.07 14.89; Si27 7.75 13.13 13.55; Si28 11.47 13.13 13.56; Si31 7.80 17.19 13.80; Si32 11.41 17.19 13.81; Si295 7.74 15.10 17.11; Cl296 8.73 16.66 18.05; H297 11.30 15.05 16.31; H298 8.10 13.85 17.82; H299 6.28 15.34 17.27"}, "run_times": ["relaxations with the learned potential PET-MAD and D3(BJ) (294 atoms): 118 s on 8 vCPUs (AMD EPYC).", "search for the step's paths with the learned potential PET-MAD and D3(BJ) (299 atoms): 2,787 s on 16 vCPUs (Intel Xeon).", "r²SCAN+rVV10 relaxation in our DFT code, with the learned potential PET-MAD choosing the steps, 2 runs (294 atoms): 269 to 289 s each on 16 vCPUs (AMD EPYC).", "a run of our DFT code that needed more memory, 3 runs (294 to 299 atoms): 189 to 356 s each on 16 vCPUs (AMD EPYC, AMD EPYC 9755).", "r²SCAN+rVV10 single point in our DFT code, with a search for lower electronic states, 11 runs (294 to 299 atoms): 392 to 2,225 s each on 32 vCPUs (AMD EPYC, AMD EPYC 9755, Intel Xeon).", "r²SCAN+rVV10 relaxation of a molecule in our DFT code, with the learned potential PET-MAD choosing the steps (5 atoms): 15 s on 8 vCPUs (AMD EPYC).", "r²SCAN+rVV10 single point of a molecule in our DFT code, with a search for lower electronic states (5 atoms): 17 s on 8 vCPUs (AMD EPYC).", "r²SCAN+rVV10 search for saddles and their ends in our DFT code, with the learned potential PET-MAD choosing the steps, 2 runs (299 atoms): 5,438 to 13,069 s each on 32 vCPUs (AMD EPYC 9755, Intel Xeon).", "r²SCAN+rVV10 relaxation in our DFT code, with the learned potential PET-MAD choosing the steps, 3 runs (299 atoms): 898 to 1,600 s each on 32 vCPUs (AMD EPYC, Intel Xeon).", "rev-vdW-DF2 single point of a molecule in our DFT code, with a search for lower electronic states (5 atoms): 19 s on 8 vCPUs (AMD EPYC).", "RPBE single point of a molecule in our DFT code, with a search for lower electronic states (5 atoms): 10 s on 8 vCPUs (AMD EPYC).", "HSE06-D3(BJ) single point of a molecule in our DFT code, with a search for lower electronic states (5 atoms): 18 s on 8 vCPUs (AMD EPYC).", "rev-vdW-DF2 single point in our DFT code, with a search for lower electronic states (294 atoms): 300 s on 32 vCPUs (AMD EPYC).", "RPBE single point in our DFT code, with a search for lower electronic states (294 atoms): 329 s on 32 vCPUs (AMD EPYC).", "HSE06-D3(BJ) single point in our DFT code, with a search for lower electronic states (294 atoms): 73 s on one H200.", "rev-vdW-DF2 single points on 3 structures in our DFT code, with a search for lower electronic states, 2 runs (299 atoms): 829 to 983 s each on 32 vCPUs (AMD EPYC 9755, Intel Xeon).", "RPBE single points on 3 structures in our DFT code, with a search for lower electronic states (299 atoms): 1,307 s on 32 vCPUs (AMD EPYC 9755).", "HSE06-D3(BJ) single points on 3 structures in our DFT code, with a search for lower electronic states (299 atoms): 7,995 s on 32 vCPUs (Intel Xeon).", "r²SCAN+rVV10 force constants by finite differences in our DFT code (299 atoms): 15,486 s on 32 vCPUs (Intel Xeon).", "r²SCAN+rVV10 force constants by finite differences in our DFT code, 6 runs (294 to 299 atoms): 1,697 to 9,814 s each on 16 vCPUs (AMD EPYC, AMD EPYC 9755, Intel Xeon, Intel Xeon 6975P-C).", "r²SCAN+rVV10 force constants by finite differences in our DFT code (5 atoms): 81 s on 8 vCPUs (AMD EPYC).", "search for paths from the adsorbed complex with the learned potential PET-MAD and D3(BJ) (299 atoms): 4,595 s on 8 vCPUs (AMD EPYC 9755).", "r²SCAN+rVV10 search for a saddle in our DFT code, with the learned potential PET-MAD choosing the steps (299 atoms): 1,311 s on 32 vCPUs (AMD EPYC 9755).", "RPBE single points on 3 structures in our DFT code, with a search for lower electronic states (299 atoms): 2,123 s on 16 vCPUs (AMD EPYC 9755).", "HSE06-D3(BJ) single points on 3 structures in our DFT code, with a search for lower electronic states (299 atoms): 149 s on one H100.", "single points of a molecule or a capped cluster in HSE06-D3(BJ), ωB97M-V, r²SCAN+rVV10, in a triple-zeta basis, in our DFT code, 5 runs (5 to 26 atoms): 8 to 64 s each on 8 vCPUs (AMD EPYC, AMD EPYC 9755).", "CCSD(T) of a molecule or a capped cluster in a triple-zeta basis, with MP2 in a quadruple-zeta one, in our DFT code, 4 runs (21 to 26 atoms): 79 to 324 s each on 32 vCPUs (AMD EPYC, AMD EPYC 9755).", "CCSD(T) of a molecule or a capped cluster in a triple-zeta basis, with MP2 in a quadruple-zeta one, in our DFT code (5 atoms): 10 s on 8 vCPUs (AMD EPYC)."]}